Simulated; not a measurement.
{"formula": "Na3LaEr2Te6", "space_group": "C2/m", "property": "orbital make-up of the electronic states", "method": {"name": "r²SCAN+rVV10, with Löwdin's projections of the states", "program": "our DFT code", "known_error": "In our tests on 61 crystals, our DFT code and VASP agreed within 0.05 eV on a centre and 1 point on a share nine times in ten, but another choice of orbitals often changes a share by 10 to 60% of itself, and typically moves a centre by 0.1 eV, or by 0.3 for an early metal's d and 0.7 for a metal's p."}, "notes": ["Our DFT code projects the states on free atoms' orbitals, made orthogonal by Löwdin's method, and our own script averages over energy, so counts and shares are approximate.", "A shell's centre is the mean energy of the middle 80% of its filled states, over all its element's atoms, and its marks are the means around their 10% and 90% points. Its count includes its share of the bonds, so a formally empty shell has one too.", "Energies are from the valence-band top, and states are counted down to −12 eV, or −17 for La 5d, Er 5d, Te 5s and Te 5p. A shell may have gaps between its marks, so its centre is a mean and needn't be a level. Weight in a distant band can pull a mark far out, and the centre too.", "The shares of the highest filled and the lowest empty state are means over any states that are degenerate with them. Those within 0.3 eV can differ, since a flatter band nearby can outweigh that state.", "The rest of the states lies in shells that aren't named, such as most elements' outer s, or in no orbital, as between the atoms. Most metals' empty p shells aren't projected on, so their neighbours' counts and shares take in part of that weight.", "The d shells of La and Er are wide enough to take in part of the neighbours' states, so their weight in the filled states can be too high.", "The f shell of La is empty in the free atom, so its count is mixed in from other states, and its weight in the filled states depends much on the projection.", "These states are calculated without spin–orbit coupling, which would split Te 5p.", "The remaining notes are on the crystal's structure and ground state.", "Er is calculated as trivalent, with its 4f electrons held in the core, so their moment and levels are left out. Its PAW file is pslibrary's, regenerated with an added f projector that was set by agreement with VASP.", "The gap in r²SCAN+rVV10 is typically 20 to 30% too narrow, by our tests.", "With spin–orbit coupling a gap in r²SCAN+rVV10 is usually too narrow, so it needn't be nearer the real one than the gap without.", "The ground state's values with spin–orbit coupling are our DFT code's without it, plus the changes that VASP finds in r²SCAN, since our DFT code can't add it with our PAW files that hold 4f electrons in the core."], "caution": "The crystal's structure or ground state is in some doubt; see the notes after the results.", "structure": {"cell": {"a": 7.696, "b": 13.337, "c": 7.848, "beta": 109.15}, "sites": [["Na", "2a", 0, 0, 0], ["Na", "4g", 0, 0.3377, 0], ["La", "2d", 0, 0.5, 0.5], ["Er", "4h", 0, 0.1674, 0.5], ["Te", "4i", 0.2316, 0, 0.7367], ["Te", "8j", 0.247, 0.1735, 0.2627]], "relaxed_in": "r²SCAN+rVV10", "starting_structure": "a calculated one from the Alexandria database"}, "values": {"filled_shells": {"La 5d": {"electrons_per_atom": 1.9, "centre_eV": null, "lower_mark_eV": null, "upper_mark_eV": -1.0}, "La 4f": {"electrons_per_atom": 0.2, "centre_eV": -1.02, "lower_mark_eV": -3.4, "upper_mark_eV": -0.3}, "Er 5d": {"electrons_per_atom": 1.8, "centre_eV": null, "lower_mark_eV": null, "upper_mark_eV": -1.1}, "Te 5s": {"electrons_per_atom": 1.7, "centre_eV": -10.13, "lower_mark_eV": -10.5, "upper_mark_eV": -9.5}, "Te 5p": {"electrons_per_atom": 4.8, "centre_eV": -1.7, "lower_mark_eV": -3.0, "upper_mark_eV": -0.7}}, "shares_within_0.3_eV_of_the_valence_band_top_percent": {"Te 5p": 92, "La 4f": 3, "Er 5d": 2, "La 5d": 1, "the rest": 1}, "shares_within_0.3_eV_of_the_conduction_band_bottom_percent": {"Er 5d": 48, "La 5d": 32, "Te 5p": 8, "La 4f": 1, "the rest": 10}, "shares_of_the_highest_filled_state_percent": {"Te 5p": 95, "La 4f": 4, "the rest": 1}, "shares_of_the_lowest_empty_state_percent": {"Er 5d": 50, "La 5d": 32, "Te 5p": 7, "the rest": 10}}, "ground_state": {"method": "r²SCAN+rVV10", "program": "our DFT code", "energy_above_hull_meV_per_atom": 6, "magnetic_order_without_4f_moments": "none"}, "notes_on_the_results": {"notes": ["Part of La 5d lies far down, among the s bands, which pull its lower mark down to −8.8 eV, and can pull its centre too, which comes out at −2.49 eV, so neither is given as a value.", "Part of Er 5d lies far down, among the s bands, which pull its lower mark down to −9.1 eV, and can pull its centre too, which comes out at −2.53 eV, so neither is given as a value.", "The remaining notes are on the crystal's structure and ground state.", "The ground state's band edges weren't searched for again with spin–orbit coupling, so its gap with that may be too wide."]}, "run_times": {"this_property": ["Our DFT code, r²SCAN+rVV10 single point with density of states (12 atoms, 4×4×4 k-mesh, 648-point k-mesh for the density of states): 32 s on 16 vCPUs (AMD EPYC)."]}}